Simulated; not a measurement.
{"formula": "NbB2", "space_group": "P6/mmm", "property": "plasma frequency and Fermi velocity", "method": {"name": "r²SCAN", "program": "The DFT code and BoltzTraP2 26.3.1", "known_error": "In our tests on 28 metals, its plasma frequencies missed the measured ones by 13% in the median and were mostly too high, most of all in the magnets Fe and FeSn, at 1.7 and 2.6 times the measured."}, "notes": ["BoltzTraP2 interpolated the bands from 528 irreducible k-points. The sums over the Fermi surface are at 300 K, without spin–orbit coupling. The plasma frequency is Drude's, unscreened. All electrons are taken to have one mean free path λ, which isn't calculated. Correlations that make electrons heavier are left out."], "values": {"plasma_frequency_eV": 8.68, "rms_fermi_velocity_1e5_m_per_s": 8.96, "resistivity_times_mean_free_path_1e-16_ohm_m2": 6.07, "lowest_plasma_frequency_eV": 8.59, "highest_plasma_frequency_eV": 8.88, "resistivity_times_mean_free_path_along_best_axis_1e-16_ohm_m2": 5.92, "resistivity_times_mean_free_path_along_worst_axis_1e-16_ohm_m2": 6.15}, "structure": {"cell": {"a": 3.103, "c": 3.322}, "sites": [["Nb", "1a", 0, 0, 0], ["B", "2d", "1/3", "2/3", 0.5]], "relaxed_in": "r²SCAN", "starting_structure": "a calculated one from the Materials Project"}, "ground_state": {"method": "r²SCAN", "program": "dft", "energy_above_hull_meV_per_atom": 0, "magnetic_order": "none"}, "notes_on_the_results": {"notes": ["The plasma frequency is 8.59 eV in the ab plane and 8.88 along c, with a root mean square of 8.68.", "The resistivity times λ is 6.15 × 10⁻¹⁶ Ω m² in the ab plane and 5.92 along c, with a harmonic mean of 6.07."]}, "run_times": {"this_property": ["r²SCAN single point with band energies, 3 runs (3 atoms, 2,028 k-points): from 2 s (bands at 216 k-points) to 7 s (bands at 528 k-points) on 4 vCPUs, summing to 12 s.", "BoltzTraP2, band interpolation and Boltzmann transport, 2 runs (3 atoms, 4 bands): 7 s (216 irreducible k-points) and 9 s (528 irreducible k-points) on 4 vCPUs (Intel Xeon).", "Together these used 1.9 vCPU-minutes."]}}